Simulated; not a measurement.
{"formula": "La6Mg23Sb", "space_group": "Fm-3m", "property": "core-level binding energy in X-ray photoemission", "of": {"line": "Sb 3d5/2"}, "method": {"name": "HSE06 without the valence electrons' spin–orbit coupling, with a core electron lifted to the Fermi level on one atom in a supercell of 30 atoms, and the valence electrons relaxed (ΔSCF)", "program": "dft", "known_error": "In our tests without moments, this calculation in HSE06 put 15 measured lines of elements past Ti too low by 0.4 to 2.8 eV, so only differences between one element's crystals should be set against measurements."}, "notes": ["The energies are the calculation's own, with no measured line to set their scale. In the supercell, the DFT code's search for a lower state of the electrons was off. Satellites, vibrations and surfaces are left out."], "structure": {"cell": {"a": 14.712}, "sites": [["La", "24e", 0.2832, 0, 0], ["Mg", "4a", 0, 0, 0], ["Mg", "24d", 0, 0.25, 0.25], ["Mg", "32f", 0.1239, 0.1239, 0.1239], ["Mg", "32f", 0.328, 0.328, 0.328], ["Sb", "4b", 0.5, 0.5, 0.5]], "relaxed_in": "r²SCAN", "starting_structure": "a measured one from the Crystallography Open Database"}, "values": {"binding_energy_from_the_fermi_level_eV": 524.46, "counted_from": "the Fermi level"}, "ground_state": {"method": "r²SCAN", "program": "dft", "energy_above_hull_meV_per_atom": 0, "magnetic_order": "none"}, "notes_on_the_results": {"notes": ["The same calculation in plain r²SCAN gives 526.97 eV. Part of that difference is the core's own, and alike in all of the element's crystals."]}, "run_times": {"this_property": ["HSE06 single point (30 atoms, 3×3×3 k-mesh): 61 s on 16 vCPUs (AMD EPYC).", "HSE06 ΔSCF core-level binding energy from a ground state and a spin-polarised core-hole run (30 atoms, 3×3×3 k-mesh): 15 min on 16 vCPUs (AMD EPYC).", "r²SCAN single point (30 atoms, 3×3×3 k-mesh): 14 s on 4 vCPUs (AMD EPYC).", "r²SCAN ΔSCF core-level binding energy from a ground state and a spin-polarised core-hole run (30 atoms, 3×3×3 k-mesh): 31 s on 16 vCPUs (AMD EPYC).", "Together these used 4.4 vCPU-hours."]}}